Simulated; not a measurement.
{"formula": "Sb2S3", "space_group": "C2/m", "property": "band gap under pressure", "method": {"name": "r²SCAN+rVV10, from cells of slightly less and more volume with the shape and atoms relaxed, at 0 K", "program": "dft", "known_error": "In our tests of r²SCAN on nine mostly stiff crystals without moments, the gap's dE/d ln V was on average 1.0 eV from the measured one and its dE/dP 7 meV per GPa, though a soft crystal's error per GPa can be many times that."}, "notes": ["Its molecules, chains or layers are only weakly bound to one another, so the modulus, and any slope per GPa, is rough.", "The slopes leave out spin–orbit coupling, which can change them.", "The remaining notes are on the crystal's structure and ground state.", "The gap in r²SCAN+rVV10 is typically 20 to 30% too narrow, by our tests."], "caution": "The crystal's structure or ground state is in some doubt; see the notes after the results.", "values": {"gap_slope_with_pressure_meV_per_GPa": -177, "gap_slope_with_log_volume_eV": 2.79, "least_direct_gap_slope_with_log_volume_eV": 2.81, "hydrostatic_bulk_modulus_GPa": 15.8}, "measured": ["Measured on Sb2S3 (Pnma): bulk modulus 26.9 GPa.", "Measured on Sb2S3 (Pnma): bulk modulus 26.9 GPa (pressure-volume equation of state).", "Measured on Sb2S3 (Pnma): pressure slope of the gap -70 meV/GPa."], "structure": {"cell": {"a": 14.374, "b": 3.793, "c": 9.482, "beta": 97.82}, "sites": [["Sb", "4i", 0.0068, 0, 0.2928], ["Sb", "4i", 0.2461, 0, 0.6832], ["S", "4i", 0.1509, 0, 0.1715], ["S", "4i", 0.3533, 0, 0.5034], ["S", "4i", 0.4301, 0, 0.1468]], "relaxed_in": "r²SCAN+rVV10", "starting_structure": "a guess, made by putting other elements into another crystal's structure, and relaxing or resizing it with learned potentials"}, "ground_state": {"method": "r²SCAN+rVV10", "program": "dft", "energy_above_hull_meV_per_atom": 41, "band_gap_eV": 1.35, "band_gap_with_spin_orbit_eV": 1.31, "magnetic_order": "none"}, "notes_on_the_results": {"notes": ["With 2% less and more volume (steps of 0.02 in ln V), and the shape and atoms relaxed, the pressure changes by +0.34 and −0.29 GPa, which is a bulk modulus of 15.8 GPa. Each 1% of volume changes a by 0.28%, b by 0.03% and c by 0.76%, and the angles too.", "The r²SCAN+rVV10 gap changes by −55 meV when squeezed and by +57 meV when stretched, so dE/d ln V is 2.79 eV and dE/dP is −176.7 meV per GPa.", "The least direct gap changes by −54 meV when squeezed and by +58 meV when stretched, so its dE/d ln V is 2.81 eV and its dE/dP is −177.9 meV per GPa.", "The remaining notes are on the crystal's structure and ground state.", "Started from a learned potential's guess instead, DFT relaxes the crystal into another form, with space group C2/m and 24.91 Å³ per atom, which is 13 meV per atom lower.", "The crystal lies 41 meV per atom above another structure of this formula, one from the Materials Project in space group Pnma."]}, "run_times": {"this_property": ["r²SCAN+rVV10 relaxation in a fixed cell, 9 runs (10 atoms, 144 k-points): from 8 s (4 steps) to 18 s (7 steps) on 16 vCPUs (AMD EPYC), summing to 1.9 min.", "r²SCAN+rVV10 single point with band energies, 3 runs (10 atoms, 40 k-points): from 11 s (bands at 33 k-points) to 11 s (bands at 32 k-points) on 4 vCPUs (AMD EPYC), summing to 33 s.", "Together these used 33 vCPU-minutes."]}}